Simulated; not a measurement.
{"formula": "SmCuSi", "space_group": "P6_3/mmc", "property": "Bader charges", "method": {"name": "r²SCAN, with Bader's analysis of the density", "program": "our DFT code", "known_error": "In our tests on ten compounds of lanthanides with 4f in the core, our DFT code's charge on the lanthanide was 0.03 to 0.08 e higher than VASP's, and no other element's differed by more."}, "notes": ["A Bader charge is not an oxidation state: in a salt it's usually smaller, and in an alloy it also counts how the atoms share the space.", "Our own script averages the atoms' charges, and gives any maximum of the density on a bond between two like atoms of a non-metal or metalloid to those atoms.", "Electrons between the atoms, as in an electride, count as an atom's unless the density has a maximum there.", "The remaining notes are on the crystal's structure and ground state.", "Sm is calculated as trivalent, with its 4f electrons held in the core, so their moment and levels are left out. Its PAW file is pslibrary's, regenerated with an added f projector that was set by agreement with VASP."], "caution": "The crystal's structure or ground state is in some doubt; see the notes after the results.", "values": {"mean_charges_e": {"Sm": 1.59, "Cu": -0.57, "Si": -1.03}, "mean_basin_volumes_Å3": {"Sm": 18.6, "Cu": 17.1, "Si": 23.0}}, "structure": {"cell": {"a": 4.138, "c": 7.915}, "sites": [["Sm", "2a", 0, 0, 0], ["Cu", "2c", "1/3", "2/3", 0.25], ["Si", "2d", "1/3", "2/3", 0.75]], "relaxed_in": "r²SCAN", "starting_structure": "a measured one from the Crystallography Open Database"}, "ground_state": {"method": "r²SCAN", "program": "our DFT code", "energy_above_hull_meV_per_atom": 0, "magnetic_order_without_4f_moments": "none"}, "notes_on_the_results": {"notes": ["The remaining notes are on the crystal's structure and ground state.", "Learned potentials relaxed some other structures of this formula and put them higher, and DFT didn't calculate them, so one may still be lower."]}, "run_times": {"this_property": ["Our DFT code, r²SCAN single point with Bader charges (6 atoms, 1,008 k-points): 19 s on 4 vCPUs (AMD EPYC)."]}}